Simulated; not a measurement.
{"formula": "ZrMn2BC", "space_group": "Cmcm", "property": "altermagnetism and spin splitting", "method": {"name": "r²SCAN", "program": "dft", "known_error": "Its classing of a given order agreed with a second analysis for all 137 antiferromagnets in our tests, so it is as sure as the calculated order and structure."}, "notes": ["In the calculated order, spins are opposed in all of the Mn–Mn pairs at 2.37 Å and in none at 2.46 Å. The real crystal's pattern can be another.", "The remaining notes are on the crystal's structure and ground state.", "r²SCAN can give a metal moments that are too large, or that the real one lacks, and can choose the wrong order."], "structure": {"cell": {"a": 3.312, "b": 10.147, "c": 6.618}, "sites": [["Zr", "4c", 0, 0.4555, 0.25], ["Mn", "8f", 0, 0.1778, 0.0643], ["B", "4c", 0, 0.7411, 0.25], ["C", "4a", 0, 0, 0]], "relaxed_in": "r²SCAN", "starting_structure": "a calculated one from the Alexandria database"}, "values": {"is_altermagnet": false, "largest_spin_moment_within_a_sphere_μB": 1.74, "best_other_order_less_best_altermagnet_meV_per_magnetic_atom": -63}, "ground_state": {"method": "r²SCAN", "program": "dft", "energy_above_hull_meV_per_atom": 122, "magnetic_order": "antiferromagnetic"}, "notes_on_the_results": {"notes": ["It isn't an altermagnet, since an inversion takes one spin's atoms to the other's, which makes the two spins' bands the same at every k-point. Of the orders that were searched, the best altermagnet lies 63 meV per Mn higher. That compares the best order of each sort on the structure and k-points of the search's rougher runs, and so leaves out what each gains by relaxing."]}}